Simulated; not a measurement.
{"material": "Au(111) on RuO₂(110) (rutile structure)", "family": "metal films on metallic oxides", "design": {"metal": "Au(111)", "substrate": "RuO2(110)"}, "interface": "Au(111) on RuO₂(110) (rutile structure)", "metal_structure": "fcc", "model": "A clean film on a clean face, at 0 K. It is strained to a common cell with at least six of its atoms to a layer, and never to a smaller one or a multiple of that, even where the two lattices match, so it usually meets the face at many different sites. The work of adhesion is the work to part them, or twice the metal's surface energy if that is less. The contact angle follows from it by the Young–Dupré equation.", "method": "r²SCAN+rVV10 with PAW at 450 eV, in the DFT code. The learned potential PET-MAD searched for the face's reconstruction and the film's placing, and DFT relaxed the lowest that it found, with the ceramic's lower half held and the film's outer layers rigid. There is no dipole correction. Each material's crystal and surface energy, and an insulator's band edges, were calculated once beforehand, and aren't among this design's timed runs.", "check_against_measurements": {"summary": "No measurement of wetting was found for these crystals, so the values are unchecked. On insulating oxides and halides, the same method's changes were 0.73 J/m² off, against 0.84 for predicting none.", "properties": {}}, "caution": "Some of these results are doubtful; see the notes after them.", "work_of_adhesion_J_per_m2": 1.31, "work_to_part_J_per_m2": 1.31, "work_to_part_before_sides_relax_J_per_m2": 1.64, "work_to_part_by_PET_MAD_J_per_m2": 0.72, "contact_angle_degrees": 86, "metal_surface_energy_J_per_m2": 1.22, "ceramic_surface_energy_mean_of_both_faces_J_per_m2": 1.71, "first_layer_above_highest_ceramic_atom_angstrom": 1.71, "first_layer_to_nearest_ceramic_atom": {"Au–O": {"least_angstrom": 2.08, "mean_angstrom": 2.55}, "Au–Ru": {"least_angstrom": 2.81, "mean_angstrom": 3.25}}, "in_the_top_angstrom_of_a_cell_of_the_bare_face": "1 O", "area_angstrom2": 117.6, "film_principal_strains": [0.0601, 0.0162], "angle_as_laid_between_film_shortest_in_plane_bond_and_face_shortest_repeat_degrees": 16.2, "k_mesh": [3, 2, 1], "crystals": ["RuO₂ is indexed in P42/mnm, with a = 4.467 Å, c = 3.104 Å, as DFT relaxed it. It started from the Crystallography Open Database's entry 9007541, which PET-MAD relaxed first."], "structure_relaxed_by_PET_MAD": {"cell_angstrom": [[-6.317, 6.208, 0.0], [-6.317, -12.415, 0.0], [0.0, 0.0, 28.506]], "elements": ["O", "O", "O", "O", "O", "O", "Ru", "Ru", "Ru", "Ru", "Ru", "Ru", "Ru", "Ru", "Ru", "Ru", "Ru", "Ru", "O", "O", "O", "O", "O", "O", "O", "O", "O", "O", "O", "O", "O", "O", "O", "O", "O", "O", "O", "O", "O", "O", "O", "O", "Ru", "Ru", "Ru", "Ru", "Ru", "Ru", "Ru", "Ru", "Ru", "Ru", "Ru", "Ru", "O", "O", "O", "O", "O", "O", "O", "O", "O", "O", "O", "O", "O", "O", "O", "O", "O", "O", "O", "O", "O", "O", "O", "O", "Ru", "Ru", "Ru", "Ru", "Ru", "Ru", "Ru", "Ru", "Ru", "Ru", "Ru", "Ru", "O", "O", "O", "O", "O", "O", "O", "O", "O", "O", "O", "O", "O", "O", "O", "O", "O", "O", "Au", "Au", "Au", "Au", "Au", "Au", "Au", "Au", "Au", "Au", "Au", "Au", "Au", "Au", "Au", "Au", "Au", "Au", "Au", "Au", "Au", "Au", "Au", "Au", "Au", "Au", "Au", "Au", "Au", "Au", "Au", "Au", "Au", "Au", "Au", "Au", "Au", "Au", "Au", "Au", "Au", "Au", "Au", "Au", "Au", "Au", "Au", "Au", "Au", "Au", "Au", "Au", "Au", "Au", "Au", "Au", "Au", "Au", "Au", "Au"], "positions_angstrom": [[-3.16, 3.102, 5.5], [-9.477, -6.209, 5.5], [-9.477, -3.105, 5.5], [-3.16, -0.001, 5.5], [-3.16, -6.209, 5.5], [-3.16, -3.105, 5.5], [-6.318, -9.313, 6.749], [-6.318, -6.209, 6.749], [-6.318, -3.105, 6.749], [-0.001, -0.002, 6.749], [-6.318, -0.002, 6.749], [-6.318, 3.102, 6.749], [-9.477, -7.761, 6.582], [-9.477, -4.657, 6.582], [-9.477, -1.553, 6.582], [-3.16, 1.551, 6.582], [-3.16, -4.657, 6.582], [-3.16, -1.553, 6.582], [-5.114, 4.654, 6.62], [-11.432, -4.657, 6.62], [-5.114, -7.761, 6.62], [-5.114, 1.55, 6.62], [-5.114, -4.657, 6.62], [-5.114, -1.553, 6.62], [-7.522, -7.761, 6.62], [-7.522, -4.658, 6.62], [-7.522, -1.554, 6.62], [-7.522, -10.865, 6.62], [-7.522, 1.55, 6.62], [-1.205, -1.554, 6.62], [-3.159, 3.103, 7.896], [-9.477, -6.208, 7.896], [-9.477, -3.104, 7.896], [-3.159, -0.001, 7.896], [-3.159, -6.208, 7.896], [-3.159, -3.104, 7.896], [-6.317, -9.312, 8.608], [-6.317, -6.208, 8.608], [-6.317, -3.104, 8.608], [-0.0, -0.0, 8.608], [-6.317, -0.0, 8.608], [-6.317, 3.104, 8.608], [-3.159, 3.104, 9.824], [-9.476, -6.208, 9.824], [-9.476, -3.104, 9.824], [-3.159, -0.0, 9.824], [-3.159, -6.208, 9.824], [-3.159, -3.104, 9.824], [-6.317, -7.76, 9.824], [-6.317, -4.656, 9.824], [-6.317, -1.552, 9.824], [-6.317, -10.863, 9.824], [-6.317, 1.552, 9.824], [-6.317, 4.656, 9.824], [-8.246, -7.76, 9.824], [-8.246, -4.656, 9.824], [-8.246, -1.552, 9.824], [-1.929, 1.552, 9.824], [-8.246, 1.552, 9.824], [-1.929, -1.552, 9.824], [-10.705, -7.76, 9.824], [-10.705, -4.656, 9.824], [-4.388, -7.76, 9.824], [-4.388, 1.552, 9.824], [-4.388, -4.656, 9.824], [-4.388, -1.552, 9.824], [-6.315, -9.31, 11.073], [-6.318, -6.206, 11.072], [-6.317, -3.103, 11.066], [0.002, 0.0, 11.067], [-6.312, -0.002, 11.071], [-6.318, 3.102, 11.072], [-3.155, 3.103, 11.751], [-9.468, -6.212, 11.745], [-9.472, -3.096, 11.754], [-3.16, 0.004, 11.749], [-3.156, -6.21, 11.772], [-3.153, -3.112, 11.755], [-6.316, -9.315, 12.988], [-6.324, -6.207, 12.992], [-6.316, -3.105, 12.998], [0.002, -0.004, 12.987], [-6.308, -0.007, 12.993], [-6.32, 3.1, 12.992], [-9.479, -7.764, 12.977], [-9.48, -4.659, 12.976], [-9.479, -1.552, 13.006], [-3.157, 1.555, 12.98], [-3.151, -4.66, 13.003], [-3.148, -1.548, 12.979], [-5.103, 4.65, 13.022], [-11.42, -4.661, 13.019], [-5.108, -7.751, 13.049], [-5.104, 1.555, 13.035], [-5.106, -4.658, 13.053], [-5.097, -1.562, 13.034], [-7.532, -7.765, 13.037], [-7.533, -4.649, 13.036], [-7.526, -1.551, 13.059], [-7.532, -10.866, 13.029], [-7.526, 1.533, 13.046], [-1.212, -1.55, 13.02], [-3.159, 3.107, 14.223], [-9.459, -6.227, 14.168], [-9.506, -3.128, 14.169], [-3.187, 0.027, 14.184], [-9.474, -0.001, 14.253], [-3.102, -3.08, 14.167], [-7.188, -5.943, 15.907], [-9.122, -3.529, 16.216], [-10.093, -6.536, 16.198], [-10.838, -9.585, 16.07], [-11.777, -12.604, 15.897], [-6.312, -3.056, 15.849], [-11.636, -1.989, 15.981], [-12.337, -4.733, 15.882], [-12.844, -7.498, 15.87], [-13.522, -10.26, 15.914], [-8.209, -0.58, 16.106], [-8.012, -8.847, 16.053], [-8.775, -11.919, 16.162], [-16.148, -8.764, 16.182], [-10.808, 0.788, 16.062], [-5.849, -4.714, 18.333], [-7.836, -2.527, 18.369], [-8.729, -5.405, 18.347], [-9.623, -8.375, 18.366], [-10.457, -11.36, 18.331], [-11.283, -14.253, 18.344], [-10.094, -0.703, 18.326], [-10.979, -3.52, 18.332], [-11.78, -6.362, 18.354], [-12.518, -9.246, 18.326], [-13.292, -12.117, 18.363], [-6.757, -7.618, 18.338], [-13.904, -4.373, 18.327], [-14.693, -7.361, 18.335], [-15.493, -10.289, 18.338], [-4.563, -3.51, 20.639], [-6.669, -1.441, 20.639], [-7.511, -4.338, 20.639], [-8.353, -7.235, 20.639], [-9.196, -10.132, 20.639], [-10.038, -13.029, 20.639], [-8.775, 0.628, 20.639], [-9.617, -2.269, 20.639], [-10.459, -5.166, 20.639], [-11.302, -8.063, 20.639], [-12.144, -10.959, 20.639], [-11.723, -0.2, 20.639], [-12.565, -3.096, 20.639], [-13.407, -5.993, 20.639], [-14.25, -8.89, 20.639], [-7.09, -5.993, 23.006], [-9.196, -3.924, 23.006], [-10.038, -6.821, 23.006], [-10.88, -9.718, 23.006], [-11.723, -12.615, 23.006], [-6.248, -3.096, 23.006], [-11.302, -1.855, 23.006], [-12.144, -4.752, 23.006], [-12.986, -7.649, 23.006], [-13.828, -10.546, 23.006], [-8.353, -1.027, 23.006], [-7.932, -8.89, 23.006], [-8.775, -11.787, 23.006], [-15.934, -8.476, 23.006], [-10.459, 1.042, 23.006]]}, "structure_relaxed_by_DFT": {"cell_angstrom": [[-6.317, 6.208, 0.0], [-6.317, -12.415, 0.0], [0.0, 0.0, 28.506]], "elements": ["O", "O", "O", "O", "O", "O", "Ru", "Ru", "Ru", "Ru", "Ru", "Ru", "Ru", "Ru", "Ru", "Ru", "Ru", "Ru", "O", "O", "O", "O", "O", "O", "O", "O", "O", "O", "O", "O", "O", "O", "O", "O", "O", "O", "O", "O", "O", "O", "O", "O", "Ru", "Ru", "Ru", "Ru", "Ru", "Ru", "Ru", "Ru", "Ru", "Ru", "Ru", "Ru", "O", "O", "O", "O", "O", "O", "O", "O", "O", "O", "O", "O", "O", "O", "O", "O", "O", "O", "O", "O", "O", "O", "O", "O", "Ru", "Ru", "Ru", "Ru", "Ru", "Ru", "Ru", "Ru", "Ru", "Ru", "Ru", "Ru", "O", "O", "O", "O", "O", "O", "O", "O", "O", "O", "O", "O", "O", "O", "O", "O", "O", "O", "Au", "Au", "Au", "Au", "Au", "Au", "Au", "Au", "Au", "Au", "Au", "Au", "Au", "Au", "Au", "Au", "Au", "Au", "Au", "Au", "Au", "Au", "Au", "Au", "Au", "Au", "Au", "Au", "Au", "Au", "Au", "Au", "Au", "Au", "Au", "Au", "Au", "Au", "Au", "Au", "Au", "Au", "Au", "Au", "Au", "Au", "Au", "Au", "Au", "Au", "Au", "Au", "Au", "Au", "Au", "Au", "Au", "Au", "Au", "Au"], "positions_angstrom": [[-3.16, 3.102, 5.5], [-9.477, -6.209, 5.5], [-9.477, -3.105, 5.5], [-3.16, -0.001, 5.5], [-3.16, -6.209, 5.5], [-3.16, -3.105, 5.5], [-6.318, -9.313, 6.749], [-6.318, -6.209, 6.749], [-6.318, -3.105, 6.749], [-0.001, -0.002, 6.749], [-6.318, -0.002, 6.749], [-6.318, 3.102, 6.749], [-9.477, -7.761, 6.582], [-9.477, -4.657, 6.582], [-9.477, -1.553, 6.582], [-3.16, 1.551, 6.582], [-3.16, -4.657, 6.582], [-3.16, -1.553, 6.582], [-5.114, 4.654, 6.62], [-11.432, -4.657, 6.62], [-5.114, -7.761, 6.62], [-5.114, 1.55, 6.62], [-5.114, -4.657, 6.62], [-5.114, -1.553, 6.62], [-7.522, -7.761, 6.62], [-7.522, -4.658, 6.62], [-7.522, -1.554, 6.62], [-7.522, -10.865, 6.62], [-7.522, 1.55, 6.62], [-1.205, -1.554, 6.62], [-3.159, 3.103, 7.896], [-9.477, -6.208, 7.896], [-9.477, -3.104, 7.896], [-3.159, -0.001, 7.896], [-3.159, -6.208, 7.896], [-3.159, -3.104, 7.896], [-6.317, -9.312, 8.608], [-6.317, -6.208, 8.608], [-6.317, -3.104, 8.608], [-0.0, -0.0, 8.608], [-6.317, -0.0, 8.608], [-6.317, 3.104, 8.608], [-3.159, 3.104, 9.824], [-9.476, -6.208, 9.824], [-9.476, -3.104, 9.824], [-3.159, 0.0, 9.824], [-3.159, -6.208, 9.824], [-3.159, -3.104, 9.824], [-6.317, -7.76, 9.824], [-6.317, -4.656, 9.824], [-6.317, -1.552, 9.824], [-6.317, -10.863, 9.824], [-6.317, 1.552, 9.824], [-6.317, 4.656, 9.824], [-8.246, -7.76, 9.824], [-8.246, -4.656, 9.824], [-8.246, -1.552, 9.824], [-1.929, 1.552, 9.824], [-8.246, 1.552, 9.824], [-1.929, -1.552, 9.824], [-10.705, -7.76, 9.824], [-10.705, -4.656, 9.824], [-4.388, -7.76, 9.824], [-4.388, 1.552, 9.824], [-4.388, -4.656, 9.824], [-4.388, -1.552, 9.824], [-6.316, -9.311, 11.066], [-6.32, -6.207, 11.062], [-6.316, -3.102, 11.048], [0.0, -0.001, 11.059], [-6.313, -0.0, 11.062], [-6.318, 3.102, 11.066], [-3.159, 3.104, 11.727], [-9.47, -6.213, 11.721], [-9.48, -3.095, 11.726], [-3.166, 0.01, 11.727], [-3.162, -6.206, 11.738], [-3.152, -3.105, 11.729], [-6.319, -9.312, 12.982], [-6.323, -6.199, 12.986], [-6.316, -3.101, 12.975], [0.002, 0.002, 12.974], [-6.31, -0.006, 12.99], [-6.316, 3.106, 12.988], [-9.475, -7.762, 12.95], [-9.476, -4.658, 12.937], [-9.482, -1.544, 12.965], [-3.161, 1.559, 12.957], [-3.15, -4.658, 12.964], [-3.15, -1.542, 12.945], [-5.087, 4.657, 13.009], [-11.405, -4.662, 13.012], [-5.098, -7.748, 13.046], [-5.092, 1.56, 13.012], [-5.092, -4.651, 13.021], [-5.084, -1.565, 13.001], [-7.542, -7.763, 13.007], [-7.544, -4.638, 12.997], [-7.542, -1.55, 13.024], [-7.547, -10.865, 13.01], [-7.538, 1.537, 13.032], [-1.226, -1.542, 13.008], [-3.158, 3.112, 14.207], [-9.434, -6.218, 14.136], [-9.507, -3.122, 14.114], [-3.205, 0.026, 14.165], [-9.486, 0.003, 14.223], [-3.101, -3.082, 14.125], [-7.202, -5.957, 15.77], [-9.113, -3.477, 16.129], [-10.15, -6.509, 16.115], [-10.873, -9.549, 15.973], [-11.756, -12.588, 15.761], [-6.323, -3.068, 15.789], [-11.605, -1.983, 15.905], [-12.315, -4.703, 15.815], [-12.854, -7.477, 15.802], [-13.544, -10.206, 15.808], [-8.167, -0.498, 15.988], [-7.974, -8.832, 15.952], [-8.713, -11.871, 16.089], [-16.189, -8.756, 16.098], [-10.837, 0.781, 15.966], [-5.858, -4.717, 18.211], [-7.826, -2.541, 18.253], [-8.72, -5.418, 18.197], [-9.613, -8.383, 18.214], [-10.456, -11.362, 18.179], [-11.3, -14.247, 18.223], [-10.062, -0.727, 18.165], [-10.961, -3.525, 18.209], [-11.793, -6.358, 18.246], [-12.529, -9.244, 18.205], [-13.275, -12.116, 18.227], [-6.75, -7.588, 18.211], [-13.893, -4.349, 18.22], [-14.712, -7.397, 18.191], [-15.49, -10.335, 18.181], [-4.567, -3.532, 20.456], [-6.672, -1.463, 20.456], [-7.515, -4.36, 20.456], [-8.357, -7.257, 20.456], [-9.199, -10.154, 20.456], [-10.042, -13.05, 20.456], [-8.778, 0.606, 20.456], [-9.62, -2.291, 20.456], [-10.463, -5.188, 20.456], [-11.305, -8.084, 20.456], [-12.147, -10.981, 20.456], [-11.726, -0.222, 20.456], [-12.568, -3.118, 20.456], [-13.411, -6.015, 20.456], [-14.253, -8.912, 20.456], [-7.094, -6.015, 22.823], [-9.199, -3.946, 22.823], [-10.042, -6.843, 22.823], [-10.884, -9.74, 22.823], [-11.726, -12.637, 22.823], [-6.251, -3.118, 22.823], [-11.305, -1.877, 22.823], [-12.147, -4.774, 22.823], [-12.99, -7.671, 22.823], [-13.832, -10.568, 22.823], [-8.357, -1.049, 22.823], [-7.936, -8.912, 22.823], [-8.778, -11.809, 22.823], [-15.938, -8.498, 22.823], [-10.463, 1.02, 22.823]]}, "notes_on_the_results": {"known_limit": "The work to part is the strained film's, while the metal's surface energy is the unstrained one. The contact angle, the cap on the work of adhesion and any interface energy therefore mix the two, and may be biased where the strain changes the film's area by over 5%, as it does in this cell. The size of that bias wasn't calculated. There is no Hubbard U, and no spin unless the metal is a magnet, so the oxide's metal ions at the cut face may be poorly described. "}, "run_times": ["search of a film's placings with PET-MAD (168 atoms): 90 s on 16 vCPUs (AMD EPYC).", "r²SCAN+rVV10 relaxation of a slab, 5 runs (60 to 168 atoms): 69 to 483 s each on 16 vCPUs (AMD EPYC, Intel Xeon)."]}